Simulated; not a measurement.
{"formula": "Ba3In2As4", "space_group": "Pnnm", "property": "band gap under pressure", "method": {"name": "r²SCAN+rVV10, from cells of slightly less and more volume with the shape and atoms relaxed, at 0 K", "program": "dft", "known_error": "In our tests of r²SCAN on nine mostly stiff crystals without moments, the gap's dE/d ln V was on average 1.0 eV from the measured one and its dE/dP 7 meV per GPa, though a soft crystal's error per GPa can be many times that."}, "caution": "The crystal's structure or ground state is in some doubt; see the notes after the results.", "structure": {"cell": {"a": 7.471, "b": 17.154, "c": 4.523}, "sites": [["Ba", "2a", 0, 0, 0], ["Ba", "4g", 0.3098, 0.2021, 0], ["In", "4g", 0.1296, 0.4172, 0], ["As", "4g", 0.2264, 0.5675, 0], ["As", "4g", 0.2526, 0.8383, 0]], "relaxed_in": "r²SCAN+rVV10", "starting_structure": "a guess, made by putting other elements into another crystal's structure, and relaxing or resizing it with learned potentials"}, "values": {"gap_slope_with_pressure_meV_per_GPa": 27.5, "gap_slope_with_log_volume_eV": -1.01, "least_direct_gap_slope_with_log_volume_eV": -1.01, "hydrostatic_bulk_modulus_GPa": 36.8}, "ground_state": {"method": "r²SCAN+rVV10", "program": "dft", "energy_above_hull_meV_per_atom": 0, "band_gap_eV": 0.43, "magnetic_order": "none"}, "notes_on_the_results": {"notes": ["With 2% less and more volume (steps of 0.02 in ln V), and the shape and atoms relaxed, the pressure changes by +0.77 and −0.70 GPa, which is a bulk modulus of 36.8 GPa. Each 1% of volume changes a by 0.70%, b by 0.14% and c by 0.16%.", "The r²SCAN+rVV10 gap changes by +20 meV when squeezed and by −21 meV when stretched, so dE/d ln V is −1.01 eV and dE/dP is 27.5 meV per GPa.", "The gap stays direct, so the least direct gap has nearly the same slope.", "The remaining notes are on the crystal's structure and ground state.", "In r²SCAN+rVV10, a gap as narrow as this crystal's is often half the real one, or less."]}, "run_times": {"this_property": ["r²SCAN+rVV10 relaxation in a fixed cell, 6 runs (18 atoms, 80 k-points): from 24 s (3 steps) to 85 s (4 steps) on 16 vCPUs (Intel Xeon), summing to 4.5 min.", "r²SCAN+rVV10 single point with band energies, 3 runs (18 atoms): from 15 s (48 k-points, bands at 29 k-points) to 25 s (48 k-points, bands at 36 k-points) on 16 vCPUs (Intel Xeon), summing to 58 s.", "Together these used 88 vCPU-minutes."]}}